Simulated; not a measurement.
{"formula": "Zn2PdO4", "space_group": "Imma", "property": "dielectric response", "method": {"name": "r²SCAN perturbation theory, at 0 K", "program": "dft", "known_error": "In our tests against measurements, in r²SCAN, electronic permittivities over 5, in transition metals' compounds, were typically 16% too high (12 crystals), and static ones under 20 in those compounds were 13% off (10, mostly measured at room temperature)."}, "notes": ["The indices and the reflectance, at normal incidence, hold well below the gap and above the vibrations, and the polarisability is by Clausius and Mossotti's relation. A single permittivity is a mean over directions, and the single index and the reflectance follow from the mean electronic permittivity. The principal indices are listed lowest first, and the birefringence is their spread.", "Tensors have x along a and y in the plane of a and b, and a Born tensor is that of the atom at its site's listed position, with a row for each direction of the field. An element's sites are numbered in the structure's order.", "The listed frequencies are harmonic, at Γ and transverse, with each degenerate set given once. Stability away from Γ wasn't calculated.", "The remaining notes are on the crystal's structure and ground state.", "The gap of an oxide of Zn, Cd, In or tetravalent Sn in r²SCAN is often half the real one."], "caution": "Some of these results are doubtful; see the notes after them.", "structure": {"cell": {"a": 5.881, "b": 6.044, "c": 8.653}, "sites": [["Zn", "4c", 0.25, 0.25, 0.25], ["Zn", "4e", 0, 0.25, 0.6475], ["Pd", "4a", 0, 0, 0], ["O", "8h", 0, 0.0176, 0.2315], ["O", "8i", 0.2284, 0.25, -0.0008]], "relaxed_in": "r²SCAN", "starting_structure": "a guess, made by putting other elements into another crystal's structure, and relaxing or resizing it with learned potentials"}, "values": {"static_permittivity": 12.1, "electronic_permittivity": 6.37, "ionic_permittivity": 5.73, "refractive_index": 2.52, "principal_refractive_indices": [2.341, 2.503, 2.716], "birefringence": 0.375, "reflectance_below_the_gap": 0.187, "electronic_polarisability_Å3_per_formula_unit": 11.8, "static_permittivity_tensor": [[12.6, 0, 0], [0, 12.2, 0], [0, 0, 11.6]], "electronic_permittivity_tensor": [[5.48, 0, 0], [0, 7.38, 0], [0, 0, 6.26]], "born_charges_e": [{"site": "Zn1", "mean": 2.29, "tensor": [[2.32, 0, 0.96], [0, 2.29, 0], [1.33, 0, 2.25]]}, {"site": "Zn2", "mean": 2.36, "tensor": [[2.75, 0, 0], [0, 1.87, 0], [0, 0, 2.47]]}, {"site": "Pd", "mean": 2.71, "tensor": [[1.34, 0, 0], [0, 4.38, 0], [0, 0, 2.42]]}, {"site": "O1", "mean": -1.81, "tensor": [[-1.29, 0, 0], [0, -1.58, 0.14], [0, 0.06, -2.56]]}, {"site": "O2", "mean": -1.87, "tensor": [[-1.91, 0, 0.09], [0, -2.69, 0], [0.25, 0, -1.01]]}], "infrared_active_frequencies_cm-1": [97, 125, 155, 156, 162, 167, 217, 273, 282, 337, 378, 430, 439, 477, 517, 531, 573, 575, 578, 631], "permittivity_that_each_adds": [0.15, 0.83, 0.01, 0.0, 0.38, 0.53, 0.76, 0.04, 0.56, 0.03, 0.25, 0.11, 0.04, 0.03, 1.12, 0.48, 0.26, 0.03, 0.03, 0.1], "other_optical_frequencies_cm-1": [140, 146, 158, 166, 231, 254, 293, 326, 412, 464, 467, 479, 491, 511, 517, 525, 556, 583, 630], "highest_polar_longitudinal_frequency_cm-1": 664}, "ground_state": {"method": "r²SCAN", "program": "dft", "energy_above_hull_meV_per_atom": 19, "magnetic_order": "none"}, "notes_on_the_results": {"notes": ["The k-mesh may be coarse for the vibrations. It wasn't refined further, since a small error in their forces would change the static permittivity by under 4%.", "The least direct gap is only 0.68 eV in r²SCAN, whose gaps are usually too narrow, so the electronic permittivity and the figures that grow with it may be too large. In our tests r²SCAN's ε∞ was 7% above measurement in GaAs, but 29% in Cu₂O, whose band edge has d states.", "Of the 5.73 that the ions add to the mean permittivity, 1.12 comes from the vibration at 517 cm⁻¹ (kinetic energy 75% O and 23% Pd), 0.83 from that at 125 cm⁻¹ (91% Zn) and 0.76 from that at 217 cm⁻¹ (63% Zn, 25% Pd and 11% O). The lowest vibration that adds 0.1 or more is at 97 cm⁻¹ (85% Zn and 12% Pd), and adds 0.15. The polar vibrations' mean frequency, weighted by what each adds and taken over inverse squares, is 205 cm⁻¹.", "The lowest optical vibration's kinetic energy is 85% Zn and 12% Pd, and the highest one's 94% O.", "With so narrow a gap the electronic permittivity can be far off.", "The structure's symmetry forbids piezoelectricity.", "The remaining notes are on the crystal's structure and ground state.", "The crystal lies 19 meV per atom above another structure of this formula, one from Alexandria in space group P4_122."]}, "run_times": {"this_property": ["r²SCAN DFPT Γ-point phonons, permittivity and Born charges with their ground state (14 atoms, 288 k-points, further k-points of its own for the field's response): 1.8 min on 16 vCPUs (AMD EPYC)."]}}